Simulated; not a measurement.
{"formula": "La2CoGa6", "space_group": "Fm-3m", "property": "electric field gradients and quadrupole couplings", "method": {"name": "r²SCAN", "program": "dft", "known_error": "In our tests on 74 crystals, none a known magnet or with a U, 83 quadrupole couplings lay typically 10% from the measured ones, but small ones can be far off, and in four salts with nearly degenerate d orbitals Fe's Mössbauer splittings were mostly 1.6 to 3 times too large."}, "notes": ["The gradients are for atoms at rest. Vzz is the tensor's principal value of largest size. A coupling is the size of eQVzz/h, for the isotope's tabulated quadrupole moment Q (Stone, IAEA, INDC(NDS)-0833, 2021).", "The remaining notes are on the crystal's structure and ground state.", "r²SCAN puts the magnetic metals Cr, Fe and Co too low in energy beside many of their compounds, so one that has been made can seem unstable, most of all where that element is among its competing phases."], "caution": "Some of these results are doubtful; see the notes after them.", "structure": {"cell": {"a": 8.884}, "sites": [["La", "8c", 0.25, 0.25, 0.25], ["Co", "4a", 0, 0, 0], ["Ga", "24e", 0.2802, 0, 0]], "relaxed_in": "r²SCAN", "starting_structure": "a calculated one from the Alexandria database"}, "values": {"sites": {"La": {"Vzz_1e21_V_per_m2": 0.06, "asymmetry": 0.0, "isotope": "139La", "quadrupole_coupling_size_MHz": 0.282, "highest_NQR_line_MHz": 0.06}, "Co": {"Vzz_1e21_V_per_m2": 0.03}, "Ga": {"Vzz_1e21_V_per_m2": -0.8, "asymmetry": 0.13, "Vzz_axis": "along ⟨100⟩ (towards a neighbouring Co)", "isotope": "69Ga", "quadrupole_coupling_size_MHz": 3.32, "highest_NQR_line_MHz": 1.67}}}, "ground_state": {"method": "r²SCAN", "program": "dft", "energy_above_hull_meV_per_atom": 69, "magnetic_order": "antiferromagnetic", "kind_of_order_is_decided_in_this_method": false}, "notes_on_the_results": {"notes": ["At Ga, a coarser mesh of k-points changes the gradient by 7%.", "Among the atoms of Ga, Vzz lies along 3 different directions.", "By Löwdin's projections, Ga's p orbital along the axis of Vzz holds 0.71 electrons, and the two across it 0.69 each on average. These counts move charge from anions to cations, so they compare only between sites with like neighbours, and to about 0.03 electron. In our tests an imbalance of under 0.2 electron followed the gradient poorly.", "At La and Co, a coarser mesh of k-points may change the gradient by up to a quarter, or by 0.04 × 10²¹ V/m² where it is small.", "At Co the asymmetry comes out as 0.00, and 59Co's coupling and highest NQR line as 0.331 and 0.071 MHz. Only Vzz is given as a value, and it shows only that the gradient is near zero, since in a metal so small a one may be mostly the k-mesh's noise.", "The gradients are those of the magnetic state, whose order, uneven filling of the orbitals or slight distortion can give a site a gradient or an asymmetry that the structure's symmetry forbids. Where it makes a site's atoms differ, the largest is given. Vzz runs from −0.80 to −0.76 at Ga. An NQR line leaves out the hyperfine field of that order, which would split it.", "The remaining notes are on the crystal's structure and ground state.", "The magnetic order is undecided, since the lowest states are too close to rank with confidence. Only some starts reach its moments, and DFT often gives such a metal moments that the real one lacks, so this one's may not be real."]}, "run_times": {"this_property": ["r²SCAN single point with electric field gradients, 2 runs (18 atoms, spin-polarised): 36 s (256 k-points) and 43 s (490 k-points) on 16 vCPUs (AMD EPYC).", "r²SCAN single point (18 atoms, 256 k-points, spin-polarised): 31 s on 16 vCPUs (AMD EPYC).", "Together these used 29 vCPU-minutes."]}}